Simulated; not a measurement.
{"formula": "CaAl2Cl8", "space_group": "I4_1/acd", "property": "dielectric response", "method": {"name": "r²SCAN perturbation theory for the field, and r²SCAN+rVV10 finite displacements for the vibrations, at 0 K", "program": "dft", "known_error": "In our tests against measurements, in r²SCAN, electronic permittivities of main-group and closed-shell compounds were typically 4% too high (65 crystals)."}, "notes": ["The indices and the reflectance, at normal incidence, hold well below the gap and above the vibrations, and the polarisability is by Clausius and Mossotti's relation. A single permittivity is a mean over directions, and the single index and the reflectance follow from the mean electronic permittivity. The principal indices are listed lowest first, and the birefringence is their spread.", "Tensors have x along a and y in the plane of a and b, and a Born tensor is that of the atom at its site's listed position, with a row for each direction of the field. An element's sites are numbered in the structure's order.", "The listed frequencies are harmonic, at Γ and transverse, with each degenerate set given once. Stability away from Γ wasn't calculated.", "The remaining notes are on the crystal's structure and ground state.", "A real form can lie above another if it is made at high pressure or temperature. DFT can also misrank two forms, as r²SCAN puts rutile above anatase, and hcp Co above bcc.", "The gap of a halide in r²SCAN+rVV10 is typically 25 to 35% too narrow, by our tests."], "caution": "Some of these results are doubtful; see the notes after them.", "values": {"static_permittivity": null, "electronic_permittivity": 2.5, "ionic_permittivity": null, "refractive_index": 1.58, "principal_refractive_indices": [1.579, 1.581, 1.581], "birefringence": 0.002, "reflectance_below_the_gap": 0.051, "electronic_polarisability_Å3_per_formula_unit": 24.6, "static_permittivity_tensor": null, "electronic_permittivity_tensor": [[2.5, 0, 0], [0, 2.5, 0], [0, 0, 2.49]], "born_charges_e": [{"site": "Ca", "mean": 2.3, "tensor": [[2.28, -0.05, 0], [0.05, 2.28, 0], [0, 0, 2.34]]}, {"site": "Al", "mean": 2.38, "tensor": [[2.16, 0, 0], [0, 2.63, 0.42], [0, 0.44, 2.35]]}, {"site": "Cl1", "mean": -0.89, "tensor": [[-0.74, 0.01, -0.33], [0.02, -0.89, -0.32], [-0.33, -0.34, -1.04]]}, {"site": "Cl2", "mean": -0.88, "tensor": [[-1.17, -0.27, -0.16], [-0.28, -0.73, 0.13], [-0.17, 0.1, -0.72]]}], "infrared_active_frequencies_cm-1": [15, 40, 41, 51, 60, 71, 85, 99, 110, 130, 134, 150, 164, 182, 203, 208, 225, 243, 353, 472, 478, 488, 520, 527], "permittivity_that_each_adds": null, "other_optical_frequencies_cm-1": [23, 26, 33, 34, 36, 47, 47, 54, 58, 61, 64, 64, 68, 69, 74, 79, 84, 85, 87, 89, 96, 98, 100, 101, 106, 107, 108, 112, 120, 127, 127, 130, 134, 137, 146, 158, 167, 167, 168, 172, 172, 172, 175, 186, 194, 199, 200, 205, 207, 220, 220, 226, 228, 240, 351, 352, 353, 355, 356, 476, 481, 482, 483, 485, 492, 493, 499, 506, 531, 539, 543, 556], "highest_polar_longitudinal_frequency_cm-1": 544}, "structure": {"origin_choice": 2, "cell": {"a": 11.279, "c": 19.433}, "sites": [["Ca", "8a", 0, 0.25, 0.375], ["Al", "16e", 0.0248, 0, 0.25], ["Cl", "32g", 0.0866, 0.0288, 0.8386], ["Cl", "32g", 0.0913, 0.1228, 0.0066]], "relaxed_in": "r²SCAN+rVV10", "starting_structure": "a calculated one from the Materials Project"}, "ground_state": {"method": "r²SCAN+rVV10", "program": "dft", "energy_above_hull_meV_per_atom": 9, "magnetic_order": "none"}, "notes_on_the_results": {"notes": ["The static permittivity is too unsure to count as a result. A polar vibration, at 15 cm⁻¹, is too near zero to tell whether the crystal would distort, since for such a vibration a real frequency under 22 cm⁻¹ can't be told from an imaginary one. As calculated, the static permittivity would be 5.55 in the plane of a and b and 8.70 along c, with a mean of 6.60. The polar vibrations' mean frequency, weighted by what each adds and taken over inverse squares, is only roughly 31 cm⁻¹.", "The lowest optical vibration's kinetic energy is 92% Cl, and the highest one's 70% Al and 30% Cl.", "The structure's symmetry forbids piezoelectricity.", "The remaining notes are on the crystal's structure and ground state.", "Another structure of this formula, one built by analogy with a form of SrAl₂Cl₈, in space group P2/c, lies 7 meV per atom below the crystal."]}, "run_times": {"this_property": ["r²SCAN+rVV10 finite-difference Γ-point phonons with their ground state (44 atoms, 2×2×2 k-mesh): 4.2 min on 16 vCPUs (Intel Xeon).", "r²SCAN DFPT permittivity and Born charges with their ground state (44 atoms, 2×2×2 k-mesh, further k-points of its own for the field's response): 37 s on 16 vCPUs (AMD EPYC).", "Together these used 77 vCPU-minutes."]}}